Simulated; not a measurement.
{"formula": "CrSbSe", "space_group": "P2_13", "property": "effective masses", "method": {"name": "r²SCAN without spin–orbit coupling or phonons, as the bare bands' conductivity masses, averaged over each edge's carriers at 300 K", "program": "The DFT code and BoltzTraP2 26.3.1", "known_error": "We have no test on magnets, whose masses depend strongly on the functional."}, "notes": ["The distance to the next band is the least at one k-point, among the states within 0.1 eV of the edge.", "A density-of-states mass is that of one band with both spins which would hold as many carriers.", "Spin–orbit coupling on its heavy atoms can change the masses markedly.", "The moments are held in their order, which a real crystal may have lost at 300 K. Another order, even of nearly the same energy, can halve or double a heavy mass.", "Coordinates of k are in the reciprocal axes of the conventional cell.", "The remaining notes are on the crystal's structure and ground state.", "r²SCAN can choose the wrong magnetic order, or give one to a crystal that really has none."], "caution": "The crystal's structure or ground state is in some doubt; see the notes after the results.", "structure": {"cell": {"a": 6.403}, "sites": [["Cr", "4a", 0.2627, 0.2627, 0.2627], ["Sb", "4a", 0.6282, 0.6282, 0.6282], ["Se", "4a", 0.866, 0.866, 0.866]], "relaxed_in": "r²SCAN", "starting_structure": "a calculated one from the Alexandria database"}, "values": {"electron_mass_mₑ": 1.7, "electron_density_of_states_mass_mₑ": 2.5, "effective_density_of_conduction_states_at_300_K_per_cm3": 1e+20, "conduction_bottom_at": "near k = (0.09, 0, 0)", "distance_to_the_next_conduction_band_of_its_spin_eV": 0.0, "distance_to_the_conduction_bottom_of_the_other_spin_eV": 0.57, "hole_mass_mₑ": 0.67, "hole_density_of_states_mass_mₑ": 2.3, "effective_density_of_valence_states_at_300_K_per_cm3": 8.5e+19, "valence_top_at": "near k = (0.32, 0.31, 0)", "distance_to_the_next_valence_band_of_its_spin_eV": 0.15, "distance_to_the_valence_top_of_the_other_spin_eV": 0.12}, "ground_state": {"method": "r²SCAN", "program": "dft", "energy_above_hull_meV_per_atom": 95, "magnetic_order": "ferromagnetic"}, "notes_on_the_results": {"notes": ["The remaining notes are on the crystal's structure and ground state.", "Without a U, the gap in r²SCAN of a compound with moments on an open d shell can be several times too narrow."]}, "run_times": {"this_property": ["r²SCAN single point with band energies, 6 runs (12 atoms, 128 k-points, spin-polarised): from 9 s (bands at 22 k-points) to 72 s (bands at 320 k-points) on 16 vCPUs (AMD EPYC), summing to 3.9 min.", "r²SCAN single point with band energies (12 atoms, 128 k-points, bands at 2 k-points, spin-polarised): 19 s on 4 vCPUs (AMD EPYC).", "BoltzTraP2, band interpolation and Boltzmann transport (12 atoms, 12 bands, 487 irreducible k-points): 14 s on 4 vCPUs (AMD EPYC).", "Together these used 65 vCPU-minutes."]}}